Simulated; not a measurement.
{"step": "CCC(C)O* → CCO* + C2*", "face": "Ru(10-11)", "about": "Part of a network of reactions for the thermal atomic layer deposition of Ru on itself. The slab was cut from the crystal at rev-vdW-DF2's lattice (a = 2.711, c = 4.276 Å), and is 6.5 Å thick, with its lowest 50% of atoms held. In rev-vdW-DF2 its surface energy is 10% above that of the lowest face that was tried, (0001). In rev-vdW-DF2's tests of this slab with Cl, CO and an adatom, a finer k-mesh than the energies' moved an energy of adsorption by up to 0.02 eV (1.0%), a wider cell (where the site was the same) by 0.008 eV (0.4%), and more held layers by 0.09 eV (4.8%), where the percentages are of those energies' mean size.", "method": "Plane-wave PAW DFT in our DFT code. rev-vdW-DF2 made the structures and vibrations, from starts that learned potentials proposed, and r²SCAN+rVV10, optB88-vdW and RPBE are single points on those structures. optB88-vdW is close kin to rev-vdW-DF2, so their agreement shows little, and RPBE has no dispersion, so it binds large fragments too weakly. A star marks what is adsorbed. Each fragment is alone in its cell on a clean face, where a film that grows is crowded and rough. Energies are electronic, with no zero-point energy unless they say so. The slab is Ru56, with its lowest 28 atoms held, in a cell of 0.93 nm² by 22.5 Å, with a dipole correction. Its k-mesh is 2×2 shifted for structures and 3×3 for energies, which are extrapolated from a Gaussian smearing of 0.2 eV. Each energy had a search for lower electronic states. rev-vdW-DF2's also tested for a magnet, and the other methods have spin only where it found one. Wavenumbers are with the slab held still, so by the reduced mass the stretch of a bond to one of its atoms is too low, by up to about half where that atom is much the lighter. Reactants and products are each at their lowest found, and apart, from runs that aren't among those timed here. Atoms count as bonded within 1.22 times the sum of their covalent radii plus 0.1 Å, and hollows of different stacking aren't told apart.", "search": "The learned potential PET-MAD began 18 scans and 40 guesses with the bonds half made, and refined the lowest, which it also tried at 24 other places. Another learned potential climbed from 32 copies of the lowest tops. DFT tried 4 of the lowest paths, and a lower one may exist. Moves between sites and conformers are taken to be faster than the step. One calculator jumped between all these structures, which is the likely cause of any warning on its trajectory's energy.", "known_errors": ["Against 15 barriers of small molecules on Ru, Rh, Ir and NiAl, derived from measurements (three are those of functionals that match molecular beams, one of them RPBE), the mean absolute error was 0.41 eV (46% of the mean size) in rev-vdW-DF2, 0.50 (55%) in r²SCAN+rVV10, 0.35 (39%) in optB88-vdW and 0.16 (18%) in RPBE. On average rev-vdW-DF2 put the 7 from the gas 0.56 eV (77%) too low, the 5 splittings on the surface 0.29 eV (31%) too low and the 3 recombinations 0.28 eV (22%) too high. In rev-vdW-DF2, 29 differences between them of over 0.2 eV (0.87 on average) were 58% off, and 86% had the right sign. So rev-vdW-DF2 missed our pass mark (0.2 eV and 25%, with differences under 50% off and 85% right in sign). RPBE met it. Trends between faces are barely tested. No measured case had a halogen, a precursor or a large ligand, or was on Mo or a silicide.", "No measured case had B, Si, P, a bare cluster or a C–C scission, and the error in an energy of formation grows with each atom.", "A random 162 steps were searched again on PET-MAD alone, about three times as hard and from another seed. In rev-vdW-DF2 its top was over 0.1 eV lower (about 14% of a typical barrier) in 24, and that much higher in 11. Only 10 of the lower ones were converged saddles that lead to the products, and those were at most 0.5 eV lower.", "As a test of the program alone, VASP made r²SCAN+rVV10 single points on the same structures for 1099 steps of smaller fragments without spin. Its barriers differed from our DFT code's by a mean 0.004 eV (0.6% of their mean size), and by at most 0.03."], "outcome": "The top is a saddle that was converged on DFT's forces, with a negative curvature along its mode. DFT relaxations from its two sides gave the structures before and after it. Those could stop at 0.05 eV/Å, so either may be a shelf and no true minimum.", "top_above_the_reactants_eV": {"rev-vdW-DF2": 0.67, "r²SCAN+rVV10": 0.69, "optB88-vdW": 0.6, "RPBE": 0.64, "range": "0.09 eV, 14% of their mean size (0.09 eV without RPBE)"}, "reaction_energy_eV": {"rev-vdW-DF2": -0.5, "r²SCAN+rVV10": -0.61, "optB88-vdW": -0.49, "RPBE": -0.47, "range": "0.14 eV, 27% of their mean size (0.12 eV without RPBE)", "signs": "agree"}, "rates": {"about": "By transition-state theory, at kT/h over the highest in free energy of the top and the two sides, with no tunnelling, diffusion or count of equivalent paths. Where two fragments meet, a constant is per site, and is to be multiplied by both coverages. The adsorbate's atoms vibrate harmonically on a rigid slab, with imaginary modes and those under 50 cm⁻¹ raised to that, which understates the entropy of what is loosely bound.", "°C": [200, 300, 400], "forward": {"rev-vdW-DF2_zero_point_change_to_the_top_eV": -0.03, "rev-vdW-DF2_prefactor_over_the_top_at_300_°C_per_s": "7.2e+12", "log10_rate_constant_per_s": {"rev-vdW-DF2": [6.1, 7.3, 8.2], "r²SCAN+rVV10": [5.9, 7.1, 8.0], "optB88-vdW": [6.7, 7.8, 8.6], "RPBE": [6.3, 7.5, 8.3], "range": [0.8, 0.7, 0.6], "range_without_RPBE": [0.8, 0.7, 0.6]}}, "backward": {"rev-vdW-DF2_zero_point_change_to_the_top_eV": -0.02, "rev-vdW-DF2_prefactor_over_the_top_at_300_°C_per_s": "2.4e+12", "log10_rate_constant_per_s": {"rev-vdW-DF2": [0.1, 2.2, 3.8], "r²SCAN+rVV10": [-1.3, 1.1, 2.8], "optB88-vdW": [0.9, 2.9, 4.3], "RPBE": [0.6, 2.7, 4.2], "range": [2.2, 1.8, 1.5], "range_without_RPBE": [2.2, 1.8, 1.5]}}}, "in_rev-vdW-DF2": {"apart": {"CCC(C)O*": "C to 4 Ru (×2); C to 2 Ru", "C2*": "C to 4 Ru; C to 3 Ru", "CCO*": "C to 4 Ru"}, "along_the_path": {"before": {"eV_against_the_top_on_the_structures_mesh": -0.51, "parting_C2–C3_Å": 1.54, "bonded": "C to 4 Ru; C to 2 Ru; C to 3 Ru"}, "top": {"eV_against_the_top_on_the_structures_mesh": 0.0, "parting_C2–C3_Å": 2.17, "bonded": "C to 4 Ru; C to 2 Ru; C to 3 Ru"}, "after": {"eV_against_the_top_on_the_structures_mesh": -0.52, "parting_C2–C3_Å": 3.48, "bonded": "C to 2 Ru; C to 3 Ru (×2)"}}, "at_the_top": {"bonds_to_the_slab_Å": {"C1–Ru(s)": [2.03, 2.06, 2.32, 2.4], "C2–Ru(s)": [2.05, 2.19], "C4–Ru(s)": [2.04, 2.06, 2.06]}, "own_bonds_Å": {"C1–C2": 1.36, "C3–C4": 1.39, "C3–O5": 1.17}, "bader_charge_e": -1.27, "bader_charges_e": {"C1": -0.53, "C2": -0.33, "C3": 1.02, "C4": -0.4, "O5": -1.04}, "work_function_eV": {"clean": 5.2, "with_it": 5.63}, "d_band_centre_of_the_bonded_atoms_when_clean_eV": -1.38, "largest_move_of_a_slab_atom_Å": 0.16, "wavenumbers_cm-1": "362i 54 145 282 298 342 348 353 422 433 548 594 1079 1291 1956", "structure_Å": "C1 0.00 0.00 0.93; C2 0.09 -1.23 1.51; C3 1.96 -1.66 2.52; C4 2.64 -1.62 1.31; O5 1.86 -1.80 3.67; Ru(s) 1.27 1.13 -0.23; Ru(s) 1.31 -1.62 -0.26; Ru(s) -1.39 1.19 0.05; Ru(s) -1.37 -1.69 0.14; Ru(s) 3.54 -0.25 0.09; Ru(s) 3.51 -3.01 0.06"}}, "run_times": ["a search for a fragment's poses with the learned potential PET-MAD (61 atoms): 457 s on 16 vCPUs (Intel Xeon).", "a search for a step's saddles with the learned potential PET-MAD (61 atoms): 590 s on 16 vCPUs (Intel Xeon).", "rev-vdW-DF2 search for a saddle and its ends in our DFT code, with the learned potential PET-MAD choosing the steps, 2 runs (61 atoms): 386 to 1,852 s each on 16 vCPUs (AMD EPYC, Intel Xeon).", "rev-vdW-DF2 relaxation of a slab in our DFT code (56 atoms): 27 s on 16 vCPUs (AMD EPYC).", "rev-vdW-DF2 single point on a slab in our DFT code, with a search for lower electronic states, 3 runs (56 to 61 atoms): 19 to 519 s each on 16 vCPUs (AMD EPYC, Intel Xeon).", "r²SCAN+rVV10 single point on a slab in our DFT code, with a search for lower electronic states, 2 runs (56 to 61 atoms): 134 to 326 s each on 16 vCPUs (AMD EPYC, Intel Xeon).", "optB88-vdW single point on a slab in our DFT code, with a search for lower electronic states, 2 runs (56 to 61 atoms): 41 to 45 s each on 16 vCPUs (AMD EPYC).", "RPBE single point on a slab in our DFT code, with a search for lower electronic states, 2 runs (56 to 61 atoms): 53 to 65 s each on 16 vCPUs (AMD EPYC, Intel Xeon).", "searches for saddles and their ends with a learned potential, and not DFT (61 atoms): 10 s on one shared H100.", "rev-vdW-DF2 force constants of an adsorbate by finite differences in our DFT code (61 atoms): 491 s on 16 vCPUs (Intel Xeon)."]}